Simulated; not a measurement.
{"formula": "Mg2CdZnO4", "space_group": "I-42m", "property": "lattice thermal conductivity", "of": {"temperature_K": 300}, "method": {"name": "the phonons' Boltzmann equation with three-phonon, four-phonon and isotope scattering, and wave-like tunnelling between branches, on forces from r²SCAN", "program": "The DFT code, phono3py 4.13 and FourPhonon 1.3, with our own scripts for the force constants", "known_error": "In our test of r²SCAN near 300 K on 44 crystals that are bonded in three dimensions, it lay typically 13% above single crystals' measured values and 50% above polycrystals', and one in ten was off by a factor of 2."}, "notes": ["Mg and Cd are ordered here on sites with like surroundings, over which a real sample may mix them at random. The conductivity is the ordered model's. Scattering by disorder is left out, so the disordered alloy's may be several times lower, above all where it mixes unlike masses.", "The conductivity is a mean over directions, for the perfect lattice as it is at 0 K, whether or not that survives to this temperature.", "The force constants were fitted to the forces in 140 randomly displaced supercells, with Born charges found by perturbation theory with r²SCAN.", "The strongest bonds set the cubic forces' share, which says little of a loosely held atom.", "The carriers' medians are weighted by the heat that each mode carries, and that of the free path needn't be the product of the other two. These medians follow whichever modes still carry the heat, so more scattering can raise them.", "Branches are counted from the lowest at each wavevector.", "The phonons' mesh has 1,210 wavevectors, and a listed mode's share of the heat is that of all its equivalent wavevectors together. The modes nearest Γ also stand for the longer waves that the mesh misses, so their shares, and those of the lowest frequencies, depend on the mesh.", "Tunnelling between branches is in the conductivity, and is left out of the shares of the heat and of the medians.", "The grains' walls are taken to scatter every phonon. The values by axis within one grain have the bulk crystal's tunnelling.", "Wavevectors q are in the reciprocal axes of the conventional cell.", "The remaining notes are on the crystal's structure and ground state.", "The gap of an oxide of Zn, Cd, In or tetravalent Sn in r²SCAN is often half the real one."], "values": {"conductivity_W_per_m_K": 22, "conductivity_by_axis_W_per_m_K": {"a": 26, "b": 26, "c": 14}, "isotopically_pure_conductivity_W_per_m_K": 23, "conductivity_in_100_nm_grains_W_per_m_K": 12, "conductivity_by_axis_within_one_100_nm_grain_W_per_m_K": {"a": 14, "b": 14, "c": 6.7}, "frequency_below_which_heat_is_carried_in_100_nm_grains_cm-1": {"50%": 135, "90%": 263}, "percent_of_heat_by_the_lowest_three_branches_in_100_nm_grains": 47, "lattice_thermal_diffusivity_mm2_per_s": 8.7, "isochoric_heat_capacity_MJ_per_m3_K": 2.52, "heat_carriers": {"median_free_path_nm": 72, "median_speed_km_per_s": 3.5, "median_lifetime_ps": 23, "percent_of_heat_capacity_that_carries_half_the_heat": 1.6}, "frequency_below_which_heat_is_carried_cm-1": {"50%": 67, "90%": 239}, "percent_of_heat_by_frequency_cm-1": {"0 to 50": 33, "50 to 100": 34, "100 to 150": 3, "150 to 200": 11, "200 to 250": 12, "250 to 300": 3, "over 300": 4}, "percent_of_heat_by_branch": {"1": 22, "2": 28, "3": 17, "4": 2, "5": 1, "6": 1, "7 to 24": 30}, "modes_that_carry_the_most_heat": [{"branch": 2, "at": "q = (1/11, 0, 0)", "equivalent_wavevectors": 4, "frequency_cm-1": 23, "speed_km_per_s": 3.5, "lifetime_ps": 440, "percent_of_heat": 5.7}, {"branch": 1, "at": "q = (1/11, 0, 0)", "equivalent_wavevectors": 4, "frequency_cm-1": 19, "speed_km_per_s": 3.0, "lifetime_ps": 340, "percent_of_heat": 3.4}, {"branch": 3, "at": "q = (1/11, 0, 0)", "equivalent_wavevectors": 4, "frequency_cm-1": 36, "speed_km_per_s": 5.5, "lifetime_ps": 100, "percent_of_heat": 3.3}, {"branch": 3, "at": "q = (1/11, 0, 1/5)", "equivalent_wavevectors": 8, "frequency_cm-1": 58, "speed_km_per_s": 5.6, "lifetime_ps": 49, "percent_of_heat": 3.1}, {"branch": 2, "at": "q = (1/11, 0, 1/5)", "equivalent_wavevectors": 8, "frequency_cm-1": 38, "speed_km_per_s": 3.6, "lifetime_ps": 86, "percent_of_heat": 2.3}, {"branch": 3, "at": "q = (1/11, 1/11, 0)", "equivalent_wavevectors": 4, "frequency_cm-1": 54, "speed_km_per_s": 5.5, "lifetime_ps": 61, "percent_of_heat": 1.8}, {"branch": 3, "at": "q = (0, 0, 1/5)", "equivalent_wavevectors": 2, "frequency_cm-1": 39, "speed_km_per_s": 5.3, "lifetime_ps": 89, "percent_of_heat": 1.6}, {"branch": 3, "at": "q = (1/11, 1/11, 1/5)", "equivalent_wavevectors": 8, "frequency_cm-1": 76, "speed_km_per_s": 5.4, "lifetime_ps": 26, "percent_of_heat": 1.4}], "heat_capacity_weighted_anharmonic_linewidth_percent_of_frequency": 0.87, "cubic_forces_at_classical_thermal_displacements_percent_of_harmonic": 20, "four_phonon_percent_of_heat_carrying_phonons_scattering": 7, "tunnelling_percent_of_conductivity": 1}, "structure": {"cell": {"a": 4.707, "c": 9.241}, "sites": [["Mg", "4d", 0, 0.5, 0.25], ["Cd", "2a", 0, 0, 0], ["Zn", "2b", 0, 0, 0.5], ["O", "8i", 0.2304, 0.2304, 0.3649]], "relaxed_in": "r²SCAN", "starting_structure": "a calculated one from the Alexandria database"}, "ground_state": {"method": "r²SCAN", "program": "dft", "energy_above_hull_meV_per_atom": 99, "magnetic_order": "none"}, "notes_on_the_results": {"notes": ["The conductivity would be 7% higher without four-phonon scattering, and 4% lower in the relaxation-time approximation.", "Our own correction for the longest sound waves, which phono3py's mesh samples poorly, gives 11% of the conductivity.", "By the fitted force constants, the lowest optical mode at Γ is 130 cm⁻¹, moving the atoms mostly along c, with 49% of its kinetic energy on Cd and 41% on Zn; and the lowest mode of the waves that double the cell, at q = (1/2, 1/2, 0), is 72 cm⁻¹, moving the atoms mostly perpendicular to c, with 81% of its kinetic energy on Cd and 10% on O.", "A separate calculation of its harmonic spectrum, by frozen waves, found no imaginary mode at its own wavevectors."]}, "run_times": {"this_property": ["Drawing of randomly displaced supercells: 1 s on 4 vCPUs (Intel Xeon).", "r²SCAN single point, 134 runs: from 8 s (24 atoms, 18 k-points) to 32 s (40 atoms, 12 k-points) on 4 vCPUs (AMD EPYC), summing to 42 min.", "r²SCAN single point, 10 runs: from 10 s (24 atoms, 48 k-points) to 20 s (40 atoms, 36 k-points) on 16 vCPUs (AMD EPYC), summing to 2.2 min.", "r²SCAN DFPT permittivity and Born charges with their ground state (8 atoms, 128 k-points, further k-points of its own for the field's response): 32 s on 4 vCPUs (AMD EPYC).", "phono3py and FourPhonon, phonon Boltzmann transport with three-phonon scattering and randomly sampled four-phonon processes, after a fit of force constants to given forces (8 atoms, 1,210 three-phonon q-points): 2.8 min on 16 vCPUs (Intel Xeon).", "Together these used 4.2 vCPU-hours."]}}